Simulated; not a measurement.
{"series": "the reactions of one O vacancy (at O105, a vacancy of O) in a stack of amorphous SiO₂ on amorphous InGaZnO₄, by the reagent", "what_changes": "the reagent", "about": "These values are gathered from the members' own records, and the series may have further members that aren't given here. A pair of members is compared in the methods that have both. The methods disagree on it if two put it in opposite orders, each by more than any stated margin, and it's otherwise too close to tell if one is within that margin. Signs are counted likewise. A percentage is null where the mean size is within the margin. Agreement between methods doesn't show that they're right.", "quantities": [{"quantity": "the barrier from the start, in eV", "methods_and_checks": [{"for": ["H that leaves", "a proton that strips its H"], "about": "Plane-wave PAW DFT, with waves that fade out about a cutoff of 510 eV and end at 561, the one k-point (¼, ¼, ¼) and 0.01 eV of Gaussian smearing. A learned potential proposed each route, and r²SCAN and HSE06 each relaxed its ends and its elastic band, unless a member's note says otherwise. The other hybrids are single points on HSE06's path, and the other functionals on r²SCAN's. Each member has its own lowest route, so the partner atoms can differ, as well as what the series changes. A route has a start and an end. Each is this route's own local minimum, with the reactants or the products side by side, and their lowest form can lie well under it. Against 10 measured activation energies of H₂'s reaction with dangling bonds and of the H's loss, with zero-point terms, HSE06 was 0.35 eV off on average (16% of their size). That missed our marks, but beat predicting no change between like cases. The others' mean misses were: HISS 0.36 eV (17%), r²SCAN 0.39 eV (18%). At the Si and Ge of a channel, its barriers counted from H₂ in the gas were on average 0.33 eV too low (21%), and its energies to free an H atom 0.48 eV too high (18%). Some of the measured barriers count from H₂ dissolved in the oxide, which could move that first error by 0.1 eV (6%) either way. Those are all in Si, SiGe, SiC or SiO₂, and no other material's, passivant's or step's energy was checked."}, {"for": ["H₂"], "about": "Plane-wave PAW DFT, with waves that fade out about a cutoff of 510 eV and end at 561, the one k-point (¼, ¼, ¼) and 0.01 eV of Gaussian smearing. A learned potential proposed each route, and r²SCAN and HSE06 each relaxed its ends and its elastic band, unless a member's note says otherwise. The other hybrids are single points on HSE06's path, and the other functionals on r²SCAN's. Each member has its own lowest route, so the partner atoms can differ, as well as what the series changes. A route has a start and an end. Each is this route's own local minimum, with the reactants or the products side by side, and their lowest form can lie well under it. A site alone was relaxed once from the clean stack's structure, with no search for lower forms. Against 10 measured activation energies of H₂'s reaction with dangling bonds and of the H's loss, with zero-point terms, HSE06 was 0.35 eV off on average (16% of their size). That missed our marks, but beat predicting no change between like cases. The others' mean misses were: HISS 0.36 eV (17%), r²SCAN 0.39 eV (18%). At the Si and Ge of a channel, its barriers counted from H₂ in the gas were on average 0.33 eV too low (21%), and its energies to free an H atom 0.48 eV too high (18%). Some of the measured barriers count from H₂ dissolved in the oxide, which could move that first error by 0.1 eV (6%) either way. Those are all in Si, SiGe, SiC or SiO₂, and no other material's, passivant's or step's energy was checked."}], "members": [{"member": "H that leaves", "note": "The step is H in the O vacancy → the vacancy + H on a nearby anion, in a cell of charge +1. In HSE06 and r²SCAN an atom over 5 Å away moves by over 0.4 Å between the ends, so the energies may include a change in the stack itself.", "HSE06": 2.04, "HISS": 2.26, "r²SCAN": 2.04}, {"member": "H₂", "note": "The step is the O vacancy + H₂ → 2 H on its cations. In HSE06 and r²SCAN the step between the relaxed ends differs from its name, as Si149–Si174 also breaks. In HSE06 and r²SCAN an atom over 5 Å away moves by over 0.4 Å between the ends, so the energies may include a change in the stack itself. The two paths differ in whether In30–O202 changes, so some of the functionals' spread may come from that.", "HSE06": 1.84, "HISS": 1.92, "r²SCAN": 1.68, "r²SCAN+rVV10": 1.63, "RPBE": 2.09}, {"member": "a proton that strips its H", "note": "The step is H in the O vacancy + H on a nearby anion → the vacancy + H₂, in a cell of charge +2. In HSE06 and r²SCAN the program warned that an end may lie above its minimum, which would make the barrier from it too low. In HSE06 and r²SCAN an atom over 5 Å away moves by over 0.4 Å between the ends, so the energies may include a change in the stack itself. In HSE06 the path from the end has to climb at least 0.79 eV out of a well past the top, which is more than its barrier. So no rate is given that way. In HSE06 the path passes a well of at least 0.79 eV, so it is more than one step, and only one of its tops was climbed. In HSE06 the path dips at least 0.79 eV under its start on that side of the top, so the barrier from that dip is higher. In r²SCAN the path from the end has to climb at least 0.70 eV out of a well past the top, which is more than its barrier. So no rate is given that way. In r²SCAN the path passes a well of at least 0.70 eV, so it is more than one step, and only one of its tops was climbed. In r²SCAN the path dips at least 0.70 eV under its start on that side of the top, so the barrier from that dip is higher.", "HSE06": 1.07, "HISS": 1.16, "r²SCAN": 1.03}], "agreement": {"margin": 0.05, "all methods": {"on_each_member's_sign": {"agree": 3, "disagree": 0}, "on_each_pair's_order": {"agree": 3, "disagree": 0}}, "HISS against HSE06": {"on_each_member's_sign": {"agree": 3, "disagree": 0}, "on_each_pair's_order": {"agree": 3, "disagree": 0}, "mean_difference": 0.13, "mean_absolute_difference_as_percent_of_the_mean_size": 7.9, "mean_absolute_difference_in_changes_between_members_as_percent_of_their_mean_size": 14.4}, "r²SCAN against HSE06": {"on_each_member's_sign": {"agree": 3, "disagree": 0}, "on_each_pair's_order": {"agree": 3, "disagree": 0}, "mean_difference": -0.0667, "mean_absolute_difference_as_percent_of_the_mean_size": 4.0, "mean_absolute_difference_in_changes_between_members_as_percent_of_their_mean_size": 16.5}}}, {"quantity": "the reverse barrier, in eV", "methods_and_checks": [{"for": ["H that leaves", "a proton that strips its H"], "about": "Plane-wave PAW DFT, with waves that fade out about a cutoff of 510 eV and end at 561, the one k-point (¼, ¼, ¼) and 0.01 eV of Gaussian smearing. A learned potential proposed each route, and r²SCAN and HSE06 each relaxed its ends and its elastic band, unless a member's note says otherwise. The other hybrids are single points on HSE06's path, and the other functionals on r²SCAN's. Each member has its own lowest route, so the partner atoms can differ, as well as what the series changes. A route has a start and an end. Each is this route's own local minimum, with the reactants or the products side by side, and their lowest form can lie well under it. Against 10 measured activation energies of H₂'s reaction with dangling bonds and of the H's loss, with zero-point terms, HSE06 was 0.35 eV off on average (16% of their size). That missed our marks, but beat predicting no change between like cases. The others' mean misses were: HISS 0.36 eV (17%), r²SCAN 0.39 eV (18%). At the Si and Ge of a channel, its barriers counted from H₂ in the gas were on average 0.33 eV too low (21%), and its energies to free an H atom 0.48 eV too high (18%). Some of the measured barriers count from H₂ dissolved in the oxide, which could move that first error by 0.1 eV (6%) either way. Those are all in Si, SiGe, SiC or SiO₂, and no other material's, passivant's or step's energy was checked."}, {"for": ["H₂"], "about": "Plane-wave PAW DFT, with waves that fade out about a cutoff of 510 eV and end at 561, the one k-point (¼, ¼, ¼) and 0.01 eV of Gaussian smearing. A learned potential proposed each route, and r²SCAN and HSE06 each relaxed its ends and its elastic band, unless a member's note says otherwise. The other hybrids are single points on HSE06's path, and the other functionals on r²SCAN's. Each member has its own lowest route, so the partner atoms can differ, as well as what the series changes. A route has a start and an end. Each is this route's own local minimum, with the reactants or the products side by side, and their lowest form can lie well under it. A site alone was relaxed once from the clean stack's structure, with no search for lower forms. Against 10 measured activation energies of H₂'s reaction with dangling bonds and of the H's loss, with zero-point terms, HSE06 was 0.35 eV off on average (16% of their size). That missed our marks, but beat predicting no change between like cases. The others' mean misses were: HISS 0.36 eV (17%), r²SCAN 0.39 eV (18%). At the Si and Ge of a channel, its barriers counted from H₂ in the gas were on average 0.33 eV too low (21%), and its energies to free an H atom 0.48 eV too high (18%). Some of the measured barriers count from H₂ dissolved in the oxide, which could move that first error by 0.1 eV (6%) either way. Those are all in Si, SiGe, SiC or SiO₂, and no other material's, passivant's or step's energy was checked."}], "members": [{"member": "H that leaves", "note": "The step is H in the O vacancy → the vacancy + H on a nearby anion, in a cell of charge +1. In HSE06 and r²SCAN an atom over 5 Å away moves by over 0.4 Å between the ends, so the energies may include a change in the stack itself.", "HSE06": 2.32, "HISS": 2.41, "r²SCAN": 2.2}, {"member": "H₂", "note": "The step is the O vacancy + H₂ → 2 H on its cations. In HSE06 and r²SCAN the step between the relaxed ends differs from its name, as Si149–Si174 also breaks. In HSE06 and r²SCAN an atom over 5 Å away moves by over 0.4 Å between the ends, so the energies may include a change in the stack itself. The two paths differ in whether In30–O202 changes, so some of the functionals' spread may come from that.", "HSE06": 2.2, "HISS": 2.56, "r²SCAN": 2.08, "r²SCAN+rVV10": 2.05, "RPBE": 1.71}, {"member": "a proton that strips its H", "note": "The step is H in the O vacancy + H on a nearby anion → the vacancy + H₂, in a cell of charge +2. In HSE06 and r²SCAN the program warned that an end may lie above its minimum, which would make the barrier from it too low. In HSE06 and r²SCAN an atom over 5 Å away moves by over 0.4 Å between the ends, so the energies may include a change in the stack itself. In HSE06 the path from the end has to climb at least 0.79 eV out of a well past the top, which is more than its barrier. So no rate is given that way. In HSE06 the path passes a well of at least 0.79 eV, so it is more than one step, and only one of its tops was climbed. In HSE06 the path dips at least 0.79 eV under its start on that side of the top, so the barrier from that dip is higher. In r²SCAN the path from the end has to climb at least 0.70 eV out of a well past the top, which is more than its barrier. So no rate is given that way. In r²SCAN the path passes a well of at least 0.70 eV, so it is more than one step, and only one of its tops was climbed. In r²SCAN the path dips at least 0.70 eV under its start on that side of the top, so the barrier from that dip is higher.", "HSE06": 0.2, "HISS": 0.29, "r²SCAN": 0.19}], "agreement": {"margin": 0.05, "all methods": {"on_each_member's_sign": {"agree": 3, "disagree": 0}, "on_each_pair's_order": {"agree": 2, "disagree": 1}}, "HISS against HSE06": {"on_each_member's_sign": {"agree": 3, "disagree": 0}, "on_each_pair's_order": {"agree": 2, "disagree": 1}, "mean_difference": 0.18, "mean_absolute_difference_as_percent_of_the_mean_size": 11.4, "mean_absolute_difference_in_changes_between_members_as_percent_of_their_mean_size": 12.7}, "r²SCAN against HSE06": {"on_each_member's_sign": {"agree": 3, "disagree": 0}, "on_each_pair's_order": {"agree": 3, "disagree": 0}, "mean_difference": -0.0833, "mean_absolute_difference_as_percent_of_the_mean_size": 5.3, "mean_absolute_difference_in_changes_between_members_as_percent_of_their_mean_size": 5.2}}}, {"quantity": "the reaction energy, in eV", "methods_and_checks": [{"for": ["H that leaves", "a proton that strips its H"], "about": "Plane-wave PAW DFT, with waves that fade out about a cutoff of 510 eV and end at 561, the one k-point (¼, ¼, ¼) and 0.01 eV of Gaussian smearing. A learned potential proposed each route, and r²SCAN and HSE06 each relaxed its ends and its elastic band, unless a member's note says otherwise. The other hybrids are single points on HSE06's path, and the other functionals on r²SCAN's. Each member has its own lowest route, so the partner atoms can differ, as well as what the series changes. A route has a start and an end. Each is this route's own local minimum, with the reactants or the products side by side, and their lowest form can lie well under it. Against 10 measured activation energies of H₂'s reaction with dangling bonds and of the H's loss, with zero-point terms, HSE06 was 0.35 eV off on average (16% of their size). That missed our marks, but beat predicting no change between like cases. The others' mean misses were: HISS 0.36 eV (17%), r²SCAN 0.39 eV (18%). At the Si and Ge of a channel, its barriers counted from H₂ in the gas were on average 0.33 eV too low (21%), and its energies to free an H atom 0.48 eV too high (18%). Some of the measured barriers count from H₂ dissolved in the oxide, which could move that first error by 0.1 eV (6%) either way. Those are all in Si, SiGe, SiC or SiO₂, and no other material's, passivant's or step's energy was checked."}, {"for": ["H₂"], "about": "Plane-wave PAW DFT, with waves that fade out about a cutoff of 510 eV and end at 561, the one k-point (¼, ¼, ¼) and 0.01 eV of Gaussian smearing. A learned potential proposed each route, and r²SCAN and HSE06 each relaxed its ends and its elastic band, unless a member's note says otherwise. The other hybrids are single points on HSE06's path, and the other functionals on r²SCAN's. Each member has its own lowest route, so the partner atoms can differ, as well as what the series changes. A route has a start and an end. Each is this route's own local minimum, with the reactants or the products side by side, and their lowest form can lie well under it. A site alone was relaxed once from the clean stack's structure, with no search for lower forms. Against 10 measured activation energies of H₂'s reaction with dangling bonds and of the H's loss, with zero-point terms, HSE06 was 0.35 eV off on average (16% of their size). That missed our marks, but beat predicting no change between like cases. The others' mean misses were: HISS 0.36 eV (17%), r²SCAN 0.39 eV (18%). At the Si and Ge of a channel, its barriers counted from H₂ in the gas were on average 0.33 eV too low (21%), and its energies to free an H atom 0.48 eV too high (18%). Some of the measured barriers count from H₂ dissolved in the oxide, which could move that first error by 0.1 eV (6%) either way. Those are all in Si, SiGe, SiC or SiO₂, and no other material's, passivant's or step's energy was checked."}], "members": [{"member": "H that leaves", "note": "The step is H in the O vacancy → the vacancy + H on a nearby anion, in a cell of charge +1. In HSE06 and r²SCAN an atom over 5 Å away moves by over 0.4 Å between the ends, so the energies may include a change in the stack itself.", "HSE06": -0.28, "HISS": -0.15, "r²SCAN": -0.16}, {"member": "H₂", "note": "The step is the O vacancy + H₂ → 2 H on its cations. In HSE06 and r²SCAN the step between the relaxed ends differs from its name, as Si149–Si174 also breaks. In HSE06 and r²SCAN an atom over 5 Å away moves by over 0.4 Å between the ends, so the energies may include a change in the stack itself. The two paths differ in whether In30–O202 changes, so some of the functionals' spread may come from that.", "HSE06": -0.36, "HISS": -0.64, "r²SCAN": -0.4, "r²SCAN+rVV10": -0.42, "RPBE": 0.38}, {"member": "a proton that strips its H", "note": "The step is H in the O vacancy + H on a nearby anion → the vacancy + H₂, in a cell of charge +2. In HSE06 and r²SCAN the program warned that an end may lie above its minimum, which would make the barrier from it too low. In HSE06 and r²SCAN an atom over 5 Å away moves by over 0.4 Å between the ends, so the energies may include a change in the stack itself. In HSE06 the path from the end has to climb at least 0.79 eV out of a well past the top, which is more than its barrier. So no rate is given that way. In HSE06 the path passes a well of at least 0.79 eV, so it is more than one step, and only one of its tops was climbed. In HSE06 the path dips at least 0.79 eV under its start on that side of the top, so the barrier from that dip is higher. In r²SCAN the path from the end has to climb at least 0.70 eV out of a well past the top, which is more than its barrier. So no rate is given that way. In r²SCAN the path passes a well of at least 0.70 eV, so it is more than one step, and only one of its tops was climbed. In r²SCAN the path dips at least 0.70 eV under its start on that side of the top, so the barrier from that dip is higher.", "HSE06": 0.86, "HISS": 0.87, "r²SCAN": 0.85}], "agreement": {"margin": 0.05, "all methods": {"on_each_member's_sign": {"agree": 2, "disagree": 1}, "on_each_pair's_order": {"agree": 3, "disagree": 0}}, "HISS against HSE06": {"on_each_member's_sign": {"agree": 3, "disagree": 0}, "on_each_pair's_order": {"agree": 3, "disagree": 0}, "mean_difference": -0.0467, "mean_absolute_difference_as_percent_of_the_mean_size": 28.0, "mean_absolute_difference_in_changes_between_members_as_percent_of_their_mean_size": 33.6}, "r²SCAN against HSE06": {"on_each_member's_sign": {"agree": 3, "disagree": 0}, "on_each_pair's_order": {"agree": 3, "disagree": 0}, "mean_difference": 0.0233, "mean_absolute_difference_as_percent_of_the_mean_size": 11.3, "mean_absolute_difference_in_changes_between_members_as_percent_of_their_mean_size": 13.1}}}]}